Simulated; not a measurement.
{"formula": "NiTe6O13", "space_group": "R-3", "property": "lattice thermal conductivity", "of": {"temperature_K": 300}, "method": {"name": "the phonons' Boltzmann equation with three-phonon, four-phonon and isotope scattering but none by spins, and wave-like tunnelling between branches, on forces from r²SCAN+U", "program": "The DFT code, phono3py 4.13 and FourPhonon 1.3, with our own scripts for the force constants", "known_error": "In our test of r²SCAN near 300 K on 44 crystals that are bonded in three dimensions, it lay typically 13% above single crystals' measured values and 50% above polycrystals', and one in ten was off by a factor of 2. None of those was a metal or a magnet, or held hydrogen."}, "notes": ["The conductivity is a mean over directions, for the perfect lattice as it is at 0 K, whether or not that survives to this temperature.", "The force constants were fitted to the forces in 48 randomly displaced supercells, with Born charges found by perturbation theory with PBEsol+U, on the crystal as relaxed in that, with a U of 6.2 eV on Ni.", "The forces are those of the antiferromagnetic state that was calculated, at 0 K. Heat that the spins carry is left out, and so is their scattering of phonons. That scattering would lower the lattice's part, above all where the spins are disordered. In our test at 300 K, MnF₂, MnO and MnTe, and NiO and Fe₂O₃ with a U, came out at 0.7 to 1.4 times their measured conductivities, but Cr₂O₃ at 3.4 times.", "The strongest bonds set the cubic forces' share, which says little of a loosely held atom.", "The carriers' medians are weighted by the heat that each mode carries, and that of the free path needn't be the product of the other two. These medians follow whichever modes still carry the heat, so more scattering can raise them.", "Branches are counted from the lowest at each wavevector.", "The phonons' mesh has 225 wavevectors, and a listed mode's share of the heat is that of all its equivalent wavevectors together. The modes nearest Γ also stand for the longer waves that the mesh misses, so their shares, and those of the lowest frequencies, depend on the mesh.", "Tunnelling between branches is in the conductivity, and is left out of the shares of the heat and of the medians.", "An element's sites are numbered in the order in which the structure lists them.", "The heat capacity and the diffusivity too are the vibrations' alone.", "Wavevectors q are in the reciprocal axes of the conventional cell.", "The values leave out spin–orbit coupling.", "The remaining notes are on the crystal's structure and ground state.", "In our tests on oxides of divalent Mn or Ni, the gap in r²SCAN with a U was mostly too narrow, by up to 1.8 eV.", "r²SCAN+U can choose the wrong magnetic order, or give one to a crystal that really has none."], "values": {"conductivity_W_per_m_K": 1.7, "conductivity_by_axis_W_per_m_K": {"a": 1.8, "b": 1.8, "c": 1.6}, "isotopically_pure_conductivity_W_per_m_K": 1.7, "conductivity_in_100_nm_grains_W_per_m_K": 1.3, "conductivity_by_axis_within_one_100_nm_grain_W_per_m_K": {"a": 1.4, "b": 1.4, "c": 1.2}, "frequency_below_which_heat_is_carried_in_100_nm_grains_cm-1": {"50%": 35, "90%": 195}, "percent_of_heat_by_the_lowest_three_branches_in_100_nm_grains": 71, "lattice_thermal_diffusivity_mm2_per_s": 0.75, "isochoric_heat_capacity_MJ_per_m3_K": 2.3, "heat_carriers": {"median_free_path_nm": 38, "median_speed_km_per_s": 2.3, "median_lifetime_ps": 13, "percent_of_heat_capacity_that_carries_half_the_heat": 0.29}, "frequency_below_which_heat_is_carried_cm-1": {"50%": 34, "90%": 131}, "percent_of_heat_by_frequency_cm-1": {"0 to 50": 77, "50 to 100": 11, "100 to 150": 3, "150 to 200": 2, "200 to 250": 1, "250 to 300": 1, "over 300": 5}, "percent_of_heat_by_branch": {"1": 21, "2": 32, "3": 27, "4": 1, "5": 1, "6": 1, "7 to 120": 18}, "modes_that_carry_the_most_heat": [{"branch": 3, "at": "q = (1/5, 0, 0)", "equivalent_wavevectors": 6, "frequency_cm-1": 31, "speed_km_per_s": 3.7, "lifetime_ps": 21, "percent_of_heat": 8.5}, {"branch": 2, "at": "q = (1/5, 0, 0)", "equivalent_wavevectors": 6, "frequency_cm-1": 20, "speed_km_per_s": 2.5, "lifetime_ps": 37, "percent_of_heat": 6.8}, {"branch": 3, "at": "q = (0, 0, 1/3)", "equivalent_wavevectors": 2, "frequency_cm-1": 26, "speed_km_per_s": 4.3, "lifetime_ps": 36, "percent_of_heat": 5.3}, {"branch": 2, "at": "q = (0, 1/5, 1/3)", "equivalent_wavevectors": 6, "frequency_cm-1": 26, "speed_km_per_s": 2.6, "lifetime_ps": 27, "percent_of_heat": 4.6}, {"branch": 2, "at": "q = (1/5, 0, 1/3)", "equivalent_wavevectors": 6, "frequency_cm-1": 26, "speed_km_per_s": 2.7, "lifetime_ps": 24, "percent_of_heat": 4.3}, {"branch": 3, "at": "q = (0, 1/5, 1/3)", "equivalent_wavevectors": 6, "frequency_cm-1": 35, "speed_km_per_s": 3.5, "lifetime_ps": 14, "percent_of_heat": 4.1}, {"branch": 1, "at": "q = (1/5, 0, 0)", "equivalent_wavevectors": 6, "frequency_cm-1": 15, "speed_km_per_s": 1.9, "lifetime_ps": 32, "percent_of_heat": 3.6}, {"branch": 3, "at": "q = (1/5, 0, 1/3)", "equivalent_wavevectors": 6, "frequency_cm-1": 35, "speed_km_per_s": 3.2, "lifetime_ps": 12, "percent_of_heat": 3.2}], "heat_capacity_weighted_anharmonic_linewidth_percent_of_frequency": 3.3, "cubic_forces_at_classical_thermal_displacements_percent_of_harmonic": 15, "four_phonon_percent_of_heat_carrying_phonons_scattering": 9, "tunnelling_percent_of_conductivity": 28}, "structure": {"cell": {"a": 10.181, "c": 19.047}, "sites": [["Ni", "6c", 0, 0, 0.243], ["Te", "18f", 0.0637, 0.2331, 0.9089], ["Te", "18f", 0.0829, 0.238, 0.4047], ["O", "6c", 0, 0, 0.4127], ["O", "18f", 0.0028, 0.2528, 0.5523], ["O", "18f", 0.0551, 0.1936, 0.8127], ["O", "18f", 0.0554, 0.1833, 0.0698], ["O", "18f", 0.0932, 0.8894, 0.3066]], "relaxed_in": "r²SCAN+U (U = 2.4 eV on Ni)", "starting_structure": "a measured one from the Crystallography Open Database"}, "ground_state": {"method": "r²SCAN+U", "program": "dft", "energy_above_hull_meV_per_atom": 7, "magnetic_order": "antiferromagnetic"}, "notes_on_the_results": {"notes": ["The conductivity would be 7% higher without four-phonon scattering, and unchanged in the relaxation-time approximation.", "Our own correction for the longest sound waves, which phono3py's mesh samples poorly, gives 14% of the conductivity.", "The grains' walls are taken to scatter every phonon. The conductivity in grains includes 0.48 W/(m K) of tunnelling, which was calculated again with the walls' scattering added to the modes' widths. The values by axis within one grain include tunnelling.", "Tunnelling isn't calculated again for the mean values without four-phonon scattering and with one isotope of each element, but is held at 0.48 W/(m K).", "By the fitted force constants, the lowest optical mode at Γ is 55 cm⁻¹, moving the atoms mostly perpendicular to c, with 86% of its kinetic energy on Te (45% on Te2 and 41% on Te1) and 14% on O; and the lowest mode of the waves that double the cell, at q = (1/2, 0, 1/2), is 41 cm⁻¹, moving the atoms mostly perpendicular to c, with 83% of its kinetic energy on Te (49% on Te2 and 34% on Te1) and 15% on O. A mode can be low because its atoms are heavy, so these shares needn't show which atom is held most loosely.", "A separate calculation of its harmonic spectrum, by frozen waves, found no imaginary mode at its own wavevectors."]}, "run_times": {"this_property": ["Drawing of randomly displaced supercells: 4 s on 4 vCPUs (AMD EPYC).", "r²SCAN+U single point, 52 runs (spin-polarised): from 31 s (120 atoms, 2 k-points) to 4.2 min (200 atoms, 4 k-points) on 16 vCPUs (AMD EPYC), summing to 68 min.", "PBEsol+U single point, 2 runs (40 atoms, spin-polarised): 17 s (3×3×3 k-mesh) and 39 s (80 k-points) on 16 vCPUs (AMD EPYC).", "PBEsol+U relaxation (40 atoms, 3×3×3 k-mesh, spin-polarised, 9 steps): 44 s on 16 vCPUs (AMD EPYC).", "PBEsol+U single point with band energies, 3 runs (40 atoms, 80 k-points, spin-polarised): from 93 s (bands at 45 k-points) to 1.8 min (bands at 53 k-points) on 16 vCPUs (AMD EPYC), summing to 5.0 min.", "PBEsol+U DFPT permittivity and Born charges with their ground state (40 atoms, 32 k-points, further k-points of its own for the field's response, spin-polarised): 3.0 min on 16 vCPUs (AMD EPYC).", "phono3py and FourPhonon, phonon Boltzmann transport with three-phonon scattering and randomly sampled four-phonon processes, after a fit of force constants to given forces (40 atoms, 225 three-phonon q-points): 12 min on 16 vCPUs (AMD EPYC).", "Together these used 24 vCPU-hours."]}}